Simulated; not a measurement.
{"formula": "Mg3IrSi3", "space_group": "C2/m", "property": "electric field gradients and quadrupole couplings", "method": {"name": "r²SCAN", "program": "dft", "known_error": "These runs use's own PAW data, which differ from the ground state's."}, "notes": ["The gradients are for atoms at rest. Vzz is the tensor's principal value of largest size. A coupling is the size of eQVzz/h, for the isotope's tabulated quadrupole moment Q (Stone, IAEA, INDC(NDS)-0833, 2021). A site's number counts its element's sites in the structure's order.", "Spin–orbit coupling is left out, which can move the gradients at and beside Ir. In our tests it moved some heavy elements' by next to nothing, and Bi's in Bi₂Se₃ by over half."], "caution": "Some of these results are doubtful; see the notes after them.", "structure": {"cell": {"a": 9.593, "b": 4.049, "c": 13.198, "beta": 108.74}, "sites": [["Mg", "4i", 0.0259, 0, 0.3786], ["Mg", "4i", 0.1045, 0, 0.9153], ["Mg", "4i", 0.2509, 0, 0.2388], ["Ir", "4i", 0.2557, 0, 0.6091], ["Si", "4i", 0.3667, 0, 0.4645], ["Si", "4i", 0.3923, 0, 0.9251], ["Si", "4i", 0.4635, 0, 0.7686]], "relaxed_in": "r²SCAN", "starting_structure": "a calculated one from the Alexandria database"}, "values": {"sites": {"Mg1": {"Vzz_1e21_V_per_m2": -1.6, "asymmetry": 0.68, "isotope": "25Mg", "quadrupole_coupling_size_MHz": 7.68, "highest_NQR_line_MHz": 2.14}, "Mg2": {"Vzz_1e21_V_per_m2": -0.6, "asymmetry": 0.69, "isotope": "25Mg", "quadrupole_coupling_size_MHz": 2.87, "highest_NQR_line_MHz": 0.8}, "Mg3": {"Vzz_1e21_V_per_m2": 0.62, "asymmetry": 0.59, "isotope": "25Mg", "quadrupole_coupling_size_MHz": 2.96, "highest_NQR_line_MHz": 0.839}, "Ir": {"Vzz_1e21_V_per_m2": -18.5, "asymmetry": 0.61, "Vzz_axis": "at 23° to its shortest bond (to Si)", "isotope": "191Ir", "quadrupole_coupling_size_MHz": 366, "highest_NQR_line_MHz": 194}, "Si1": {"Vzz_1e21_V_per_m2": 2.51, "asymmetry": 0.93}, "Si2": {"Vzz_1e21_V_per_m2": -1.6, "asymmetry": 0.17}, "Si3": {"Vzz_1e21_V_per_m2": -2.88, "asymmetry": 0.43}}}, "ground_state": {"method": "r²SCAN", "program": "dft", "energy_above_hull_meV_per_atom": 48, "magnetic_order": "none"}, "notes_on_the_results": {"notes": ["By Löwdin's projections in the DFT code, Ir's d orbitals hold 8.40 electrons, and dxy + dx²−y² − (dxz + dyz)/2 − dz² is +0.04, with z along the axis of Vzz. These counts move charge from anions to cations, so they compare only between sites with like neighbours, and to about 0.03 electron. A positive imbalance makes Vzz more positive, but uneven p orbitals, which aren't counted, often outweigh it.", "The gradient at Ir is less sure than the known error says.", "At Mg1, Mg2, Mg3, Si1, Si2 and Si3, a coarser mesh of k-points may change the gradient by up to a quarter, or by 0.04 × 10²¹ V/m² where it is small.", "Where the asymmetry is near 1, Vzz's sign and axis say little."]}, "run_times": {"this_property": ["r²SCAN single point with electric field gradients (14 atoms, 864 k-points): 2.4 min on 4 vCPUs (Intel Xeon).", "r²SCAN single point with electric field gradients on a coarser k-mesh as a check (14 atoms, 400 k-points): 44 s on 4 vCPUs (Intel Xeon).", "r²SCAN single point (14 atoms, 400 k-points): 15 s on 16 vCPUs (AMD EPYC).", "Together these used 17 vCPU-minutes."]}}